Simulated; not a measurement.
{"formula": "Ir2PdZn8", "space_group": "Cmmm", "property": "relaxed structure and formation energy", "method": {"name": "r²SCAN", "program": "dft", "known_error": "On alloys and other crystals with few anions or none in our tests, it missed measured formation enthalpies by 0.05 eV per atom and volumes by 1.5% on average. Its competing phases and elements may have used any of our builds. Put on one zero, their energies agreed within 0.13 meV per atom in nine of ten, but about one magnetic run in fifty ended in another state."}, "notes": ["A learned potential took the relaxation's first steps, and DFT finished it. No distortion of lower symmetry was looked for, except any that an order of spins or orbitals brings, so the crystal may be unstable against one.", "The values with spin–orbit coupling rest on a further run, with no atom moved. All the others leave it out.", "The hull is built from a list of measured and predicted phases of these elements, in the same method. Most of those were relaxed by a learned potential and then loosely by DFT, which in a few left the potential's cell as it was.", "In our tests the cohesive energies of 22 transition metals missed by 0.4 eV per atom on average, and a compound carries its elements' errors in proportion.", "The states at the Fermi level are averaged over about 0.1 eV.", "A label such as Zn1 counts that element's sites, in the structure's order.", "The formation energy is relative to fcc Ir, fcc Pd (ferromagnetic in r²SCAN, unlike the real metal; the moments lower that metal by about 10 meV per Pd atom) and hcp Zn.", "Our list of phases has no other structure of this formula, so none was compared."], "structure": {"cell": {"a": 7.775, "b": 10.127, "c": 4.144}, "sites": [["Ir", "4i", 0, 0.1258, 0], ["Pd", "2c", 0.5, 0, 0.5], ["Zn", "4h", 0.1685, 0, 0.5], ["Zn", "4j", 0, 0.2542, 0.5], ["Zn", "8p", 0.1666, 0.3651, 0]], "relaxed_in": "r²SCAN", "before_relaxation": {"source": "a calculated one from the Alexandria database", "space_group": "Cmmm", "cell": {"a": 7.885, "b": 10.26, "c": 4.192}, "sites": [["Ir", "4i", 0, 0.1249, 0], ["Pd", "2c", 0.5, 0, 0.5], ["Zn", "4h", 0.1695, 0, 0.5], ["Zn", "4j", 0, 0.254, 0.5], ["Zn", "8p", 0.1676, 0.3641, 0]]}}, "values": {"formation_energy_eV_per_atom": -0.228, "energy_above_hull_meV_per_atom": 95, "cohesive_energy_eV_per_atom": 2.97, "band_gap_eV": 0.0, "states_at_fermi_level_per_eV_per_atom": 0.38, "unenhanced_sommerfeld_coefficient_mJ_per_K2_per_mol_of_atoms": 0.9, "density_g_per_cm3": 10.32, "volume_Å3_per_atom": 14.83, "magnetic_order": "none", "formation_energy_with_spin_orbit_eV_per_atom": -0.223, "band_gap_with_spin_orbit_eV": 0.0, "states_at_fermi_level_with_spin_orbit_per_eV_per_atom": 0.39, "dimensions_of_bonding": 3, "is_polar": false, "nearest_neighbours_Å": {"Ir–Zn": 2.45, "Pd–Zn": 2.49, "Zn–Zn": 2.59}, "neighbours": {"Ir": "10 Zn at 2.45 to 2.76 Å and 1 Ir at 2.55 Å", "Pd": "12 Zn (2 at 2.49, 2 at 2.58 and 8 at 2.80 Å) [cuboctahedron]", "Zn1": "1 Pd at 2.58 Å, 7 Zn (1 at 2.62, 4 at 2.79 and 2 at 2.89 Å) and 4 Ir at 2.76 Å", "Zn2": "2 Ir at 2.45 Å, 1 Pd at 2.49 Å and 6 Zn (4 at 2.69 and 2 at 2.89 Å)", "Zn3": "7 Zn at 2.59 to 2.79 Å, 2 Ir at 2.59 and 2.75 Å and 2 Pd at 2.80 Å"}, "lowest_mixture_of_other_formulas": [{"formula": "Ir4Zn9", "space_group": "I4/mmm", "share_of_atoms": 0.455, "formation_energy_eV_per_atom": -0.305, "structure_is_from": "our own calculations"}, {"formula": "PdZn3", "space_group": "I4/mmm", "share_of_atoms": 0.364, "formation_energy_eV_per_atom": -0.376, "structure_is_from": "the Materials Project"}, {"formula": "Ir3Zn10", "space_group": "Cm", "share_of_atoms": 0.182, "formation_energy_eV_per_atom": -0.266, "structure_is_by_analogy": true}], "energy_above_that_mixture_meV_per_atom": 95}, "notes_on_the_results": {"notes": ["No lower state came from starting with parallel or opposed spins."]}, "run_times": {"relaxation_and_ground_state": ["The learned potential PET-MAD, first guess at the structure, which DFT may not use (11 atoms): 10 s on 4 vCPUs (AMD EPYC).", "r²SCAN single point, 7 runs (11 atoms): from 21 s (54 k-points, spin-polarised) to 51 s (540 k-points) on 4 vCPUs (Intel Xeon), summing to 4.0 min.", "r²SCAN single point, 4 runs (22 atoms, 108 k-points, spin-polarised, light settings): 21 to 37 s each on 16 vCPUs (Intel Xeon), summing to 1.8 min.", "r²SCAN relaxation, 2 runs (11 atoms, 5 steps): 16 s (240 k-points) and 23 s (540 k-points) on 16 vCPUs (Intel Xeon).", "r²SCAN single point with band energies (11 atoms, 250 k-points, bands at 247 k-points): 17 s on 16 vCPUs (Intel Xeon).", "r²SCAN single point with density of states (11 atoms, 147 k-points, 1,176-point k-mesh for the density of states): 19 s on 16 vCPUs (Intel Xeon).", "r²SCAN+SOC single point with density of states (11 atoms, 147 k-points, 1,176-point k-mesh for the density of states): 54 s on 16 vCPUs (Intel Xeon).", "Together these used 80 vCPU-minutes."]}}